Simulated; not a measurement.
{"formula": "MgPtAl", "space_group": "P-62m", "property": "relaxed structure and formation energy", "method": {"name": "r²SCAN", "program": "our DFT code", "known_error": "On alloys and other crystals with few anions or none in our tests, it missed measured formation enthalpies by 0.05 eV per atom and volumes by 1.5% on average. Its competing phases and elements may have used any of our builds. Put on one zero, their energies agreed within 0.13 meV per atom in nine of ten, but about one magnetic run in fifty ended in another state."}, "notes": ["A learned potential took the relaxation's first steps, and DFT finished it. No distortion of lower symmetry was looked for, except any that an order of spins or orbitals brings, so the crystal may be unstable against one.", "The values with spin–orbit coupling rest on a further run, with no atom moved. All the others leave it out. In our tests on six compounds, our DFT code and VASP differed by 0.01 eV per atom on average in the coupling's effect on the formation energy.", "The hull is built from a list of measured and predicted phases of these elements, in the same method. Most of those were relaxed by a learned potential and then loosely by DFT, which in a few left the potential's cell as it was.", "In our tests the cohesive energies of 22 transition metals missed by 0.4 eV per atom on average, and a compound carries its elements' errors in proportion.", "The states at the Fermi level are averaged over about 0.1 eV.", "A label such as Pt1 counts that element's sites, in the structure's order.", "The formation energy is relative to hcp Mg, fcc Pt and fcc Al."], "structure": {"cell": {"a": 6.543, "c": 4.068}, "sites": [["Mg", "3f", 0.4171, 0, 0], ["Pt", "1a", 0, 0, 0], ["Pt", "2d", "1/3", "2/3", 0.5], ["Al", "3g", 0.7523, 0, 0.5]], "relaxed_in": "r²SCAN", "before_relaxation": {"source": "a calculated one from the Alexandria database", "space_group": "P-62m", "cell": {"a": 6.62, "c": 4.058}, "sites": [["Mg", "3f", 0.4154, 0, 0], ["Pt", "1a", 0, 0, 0], ["Pt", "2d", "1/3", "2/3", 0.5], ["Al", "3g", 0.7516, 0, 0.5]]}}, "values": {"formation_energy_eV_per_atom": -0.89, "energy_above_hull_meV_per_atom": 29, "cohesive_energy_eV_per_atom": 4.55, "band_gap_eV": 0.0, "states_at_fermi_level_per_eV_per_atom": 0.33, "unenhanced_sommerfeld_coefficient_mJ_per_K2_per_mol_of_atoms": 0.78, "density_g_per_cm3": 8.14, "volume_Å3_per_atom": 16.76, "magnetic_order": "none", "formation_energy_with_spin_orbit_eV_per_atom": -0.87, "band_gap_with_spin_orbit_eV": 0.0, "states_at_fermi_level_with_spin_orbit_per_eV_per_atom": 0.31, "dimensions_of_bonding": 3, "is_polar": false, "nearest_neighbours_Å": {"Pt–Al": 2.51, "Mg–Pt": 2.73}, "neighbours": {"Mg": "5 Pt (1 at 2.73 and 4 at 2.83 Å), 6 Al (2 at 2.99 and 4 at 3.13 Å) and 4 Mg at 3.40 Å", "Pt1": "6 Al at 2.60 Å and 3 Mg at 2.73 Å", "Pt2": "3 Al at 2.51 Å and 6 Mg at 2.83 Å", "Al": "4 Pt (2 at 2.51 and 2 at 2.60 Å), 2 Al at 2.81 Å and 6 Mg (2 at 2.99 and 4 at 3.13 Å)"}, "shortest_distances_of_other_pairs_Å": {"Pt–Pt": 3.78}, "lowest_mixture_of_other_formulas": [{"formula": "Mg3Pt2Al", "space_group": "Fd-3m", "share_of_atoms": 0.4, "formation_energy_eV_per_atom": -0.853}, {"formula": "Pt2Al3", "space_group": "P-3m1", "share_of_atoms": 0.333, "formation_energy_eV_per_atom": -1.083, "structure_is_from": "the Materials Project"}, {"formula": "Mg2PtAl", "space_group": "P6_3/mmc", "share_of_atoms": 0.267, "formation_energy_eV_per_atom": -0.759, "structure_is_from": "OQMD"}], "energy_above_that_mixture_meV_per_atom": 15}, "notes_on_the_results": {"notes": ["The crystal lies 29 meV per atom above another structure of this formula, one built by analogy with a form of CaPtAl, in space group Pnma. That structure has a formation energy of −0.919 eV per atom and 16.8 Å³ per atom, and is listed with 12 atoms in its primitive cell. On its own mesh of k-points, that structure's gap is zero in r²SCAN.", "No lower state came from starting with parallel spins."]}, "run_times": {"relaxation_and_ground_state": ["The learned potential PET-MAD, first guess at the structure, which DFT may not use (9 atoms): 12 s on 4 vCPUs (AMD EPYC).", "Our DFT code, r²SCAN single point, 5 runs (9 atoms): from 8 s (324 k-points, light settings) to 21 s (768 k-points) on 4 vCPUs, summing to 74 s.", "Our DFT code, r²SCAN relaxation (9 atoms, 324 k-points, 4 steps): 15 s on 4 vCPUs (Intel Xeon).", "Our DFT code, r²SCAN single point with band energies (9 atoms, 360 k-points, bands at 134 k-points): 16 s on 4 vCPUs (AMD EPYC).", "Our DFT code, r²SCAN single point with density of states (9 atoms, 175 k-points, 1,400-point k-mesh for the density of states): 18 s on 4 vCPUs (Intel Xeon).", "Our DFT code, r²SCAN+SOC single point with density of states (9 atoms, 175 k-points, 1,400-point k-mesh for the density of states): 12 s on 16 vCPUs (AMD EPYC).", "Together these used 12 vCPU-minutes."]}}